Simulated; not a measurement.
{"formula": "Y2TeO6", "space_group": "P2_12_12_1", "property": "large polarons", "method": {"name": "r²SCAN, by Fröhlich's model and Feynman's solution of it, from the band masses, the Born charges and the vibrations at Γ", "program": "dft", "known_error": "In our tests on six simple semiconductors and halides, the electrons' coupling lay within 20% of the value that follows from measurements in five (listed by Devreese, arXiv:cond-mat/0004497) and was half of it in CuCl (whose measured phonon we took from memory), and holes, edges of d or f bands and compounds of Pb, Bi or Po weren't tested."}, "notes": ["Spin–orbit coupling is left out. Where an edge is made of the levels of Te, other than s levels, it can change that carrier's mass severalfold, and the other values change with the mass.", "Masses are in electron masses, at the polar phonons' energy from each band edge, and α is the Fröhlich coupling. The model leaves out short-range forces, which can trap a carrier whatever its α.", "Here k is in the reciprocal vectors of the cell that is given.", "The remaining notes are on the crystal's structure and ground state.", "The gap in r²SCAN is typically 20 to 30% too narrow, by our tests."], "caution": "Some of these results are doubtful; see the notes after them.", "structure": {"cell": {"a": 5.264, "b": 9.074, "c": 9.944}, "sites": [["Y", "4a", 0.02, 0.1037, 0.4619], ["Y", "4a", 0.0381, 0.2173, 0.8649], ["Te", "4a", 0.0386, 0.4949, 0.352], ["O", "4a", 0.0858, 0.8452, 0.0289], ["O", "4a", 0.1676, 0.9482, 0.2985], ["O", "4a", 0.1824, 0.6402, 0.8214], ["O", "4a", 0.1874, 0.6402, 0.2386], ["O", "4a", 0.2321, 0.1139, 0.0701], ["O", "4a", 0.2428, 0.5853, 0.4944]], "relaxed_in": "r²SCAN", "starting_structure": "a measured one from the Crystallography Open Database"}, "values": {"electron_frohlich_coupling": 2.14, "electron_polaron_binding_meV": 146, "electron_polaron_mass_m_e": 0.93, "hole_frohlich_coupling": null, "hole_polaron_binding_meV": null, "hole_polaron_mass_m_e": null, "mean_longitudinal_polar_phonon_meV": 67}, "ground_state": {"method": "r²SCAN", "program": "dft", "energy_above_hull_meV_per_atom": 0, "magnetic_order": "none"}, "notes_on_the_results": {"notes": ["ε∞ is 3.73 and ε₀ is 12.2, and 1/ε∞ − 1/ε₀, as a mean over directions, is 0.186. The longitudinal polar modes that screen most lie between 31 and 94 meV. One mean stands for them only roughly.", "Electrons, at Γ: the conductivity mass is 0.61, and α uses ⟨√m⟩² = 0.61. Summed over the polar modes, α is 2.14, and with a mean phonon of 67 meV the length √(ħ/2mω) is 9.6 Å. The polaron is bound by 146 meV, and its mass is 0.93.", "Holes, at the zone-boundary point k = (0, 0, 0.5): the conductivity mass is 15, and α uses ⟨√m⟩² = 18, over 2 bands. Summed over the polar modes, α is 11.40, and with a mean phonon of 67 meV the length √(ħ/2mω) is 1.8 Å. The polaron is bound by 1110 meV, and its mass is 4500. The bands' mixing, which is left out, would make the polaron heavier. By direction and band, the masses run from about 7.7 to 49 or more, so one mass stands for them only roughly. The polaron's binding and mass are unsure, since so strongly coupled a carrier may well trap itself and hop, which a large polaron's model doesn't describe. None of these numbers for the holes counts as a value, since in r²SCAN another valley at a point near k = (0.36, 0.01, 0), or a flat stretch of the band, lies within 0.05 eV of their edge, and the model leaves that out.", "The remaining notes are on the crystal's structure and ground state.", "Learned potentials relaxed some other structures of this formula and put them higher, and DFT didn't calculate them, so one may still be lower."]}, "run_times": {"this_property": ["r²SCAN DFPT Γ-point phonons, permittivity and Born charges with their ground state (36 atoms, 24 k-points, further k-points of its own for the field's response): 4.6 min on 16 vCPUs (AMD EPYC).", "r²SCAN single point with band energies, 4 runs (36 atoms, 24 k-points): from 17 s (bands at 10 k-points) to 46 s (bands at 56 k-points) on 16 vCPUs, summing to 2.0 min.", "Together these used 1.8 vCPU-hours."]}}